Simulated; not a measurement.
{"formula": "UGeO4", "space_group": "I4_1/a", "property": "refractive index and optical absorption", "method": {"name": "r²SCAN+U by independent particles, moved to HSE06's gap, without excitons, local fields, phonons or spin–orbit coupling", "program": "dft", "known_error": "We have no test on magnets, and in our tests on 54 other crystals with direct gaps over 1.2 eV, it missed the refractive index measured below the gap by 3% on average."}, "notes": ["Spin–orbit coupling, which is left out, splits a partly filled f shell, and may change the gap and this spectrum markedly.", "The onsets share the error of HSE06's gap. We have no test on such magnets, and in our tests on four magnetic dioxides of actinides HSE06 missed the measured gap by 0.3 eV on average.", "The remaining notes are on the crystal's structure and ground state.", "The ground state's moments on uranium are the spins alone, without the orbital moments that spin–orbit coupling brings. The real moments on uranium, and their order, may be quite different, or they may vanish.", "In our tests on UO₂, CeO₂ and CeF₃, the gap in r²SCAN+U was about 1 to 3 eV too narrow (against the measured gaps in Chen and Kaltsoyannis, J. Phys. Chem. C 126, 11426, 2022; Lukens et al., Chemical Science, 2023; and Itoh et al., Journal of Luminescence, 2009).", "With spin–orbit coupling a gap in r²SCAN+U is usually too narrow, so it needn't be nearer the real one than the gap without.", "r²SCAN+U can choose the wrong magnetic order, or give one to a crystal that really has none."], "caution": "Some of these results are doubtful; see the notes after them.", "values": {"refractive_index_at_long_wavelengths": 2.03, "electronic_permittivity": 4.11, "refractive_index_at_589_nm": 2.08, "refractive_index_at_589_nm_by_polarisation": {"across c": 2.06, "along c": 2.11}, "birefringence_at_long_wavelengths": 0.034, "birefringence_at_589_nm": 0.054, "abbe_number": 25, "onset_of_direct_absorption_at_1_per_μm_eV": 3.07, "onset_above_band_gap_eV": 0.01, "onset_of_direct_absorption_at_10_per_μm_eV": 3.51, "direct_absorption_at_589_nm_per_μm": 0, "efficiency_of_an_ideal_solar_cell_0.5_μm_thick_by_direct_absorption_percent": 3.5}, "structure": {"origin_choice": 2, "cell": {"a": 5.095, "c": 11.318}, "sites": [["U", "4a", 0, 0.25, 0.125], ["Ge", "4b", 0, 0.25, 0.625], ["O", "16f", 0.157, 0.0057, 0.2962]], "relaxed_in": "r²SCAN+U (U = 1 eV on uranium)", "starting_structure": "a calculated one from the Materials Project"}, "ground_state": {"method": "r²SCAN+U", "program": "dft", "energy_above_hull_meV_per_atom": 9, "magnetic_order": "antiferromagnetic"}, "notes_on_the_results": {"notes": ["Every transition is moved up by 1.45 eV, which makes the least direct gap 3.07 eV, as in HSE06. That is also its band gap, to within 0.02 eV.", "The transition across r²SCAN+U's least direct gap is forbidden or nearly so: its Kane energy 2|p|²/m is under 0.01 eV. No transition at that point up to 3.0 eV higher has a mean Kane energy of 1 eV.", "Some polarisation reaches 1 per μm at 3.07 eV, and at 3.46 eV all of them do, a spread of 0.39 eV.", "Up to 10 eV, the mean ε₂, smoothed, has peaks of 0.66 at 3.5 eV, 0.43 at 4.4 eV, 3.1 at 6.8 eV and 3.4 at 8.4 eV.", "Sunlight (AM1.5G) offers 1.5 mA/cm² above the band gap of 3.07 eV, of which a film 500 nm thick on a mirror, with no reflection at its front, absorbs 1.4. With only the radiative loss of a perfect absorber with that gap, a film's efficiency would be 3.5%.", "In a magnet one shift for all transitions is crude, and those within an ion's own shell, which colour many such crystals, are missing. Its magnetic order, with its orbitals, has less symmetry than the given structure, and so adds to any difference between polarisations. Domains, or warmth, would average that part out. With uranium, spin–orbit coupling could lower the edge by anything from almost nothing to about 1.2 eV, depending on which states form it. If p, d or f levels of uranium form a band edge, spin–orbit coupling mixes them, which can brighten a weak or forbidden transition, though not one that parity forbids, and can shrink the spread between polarisations. r²SCAN+U misplaces the f levels of uranium, so the transitions from or to them are unreliable.", "The order of its spins splits polarisations that the given structure makes alike, so the spread of the onsets is unsure, and the birefringence may owe something to that order.", "The remaining notes are on the crystal's structure and ground state.", "An order of the f orbitals strains the crystal by up to 0.5% and shifts atoms by up to 0.04 Å, which is averaged out in the structure that is given."]}, "run_times": {"this_property": ["HSE06 single point with band energies, 2 runs (24 atoms, 24 k-points, bands at 5 k-points, spin-polarised): 12 to 15 min each on 16 vCPUs (AMD EPYC).", "PBEsol+U single point, 2 runs (24 atoms, 12 k-points, spin-polarised): 43 to 67 s each on 4 vCPUs (AMD EPYC).", "PBEsol+U search for the lowest filling of the orbitals (24 atoms, 12 k-points, spin-polarised, light settings): 2.9 min on 4 vCPUs (AMD EPYC).", "r²SCAN+U single point with independent-particle optics, 2 runs (24 atoms, 128 k-points, spin-polarised): 3.3 min (1 k-point for the optics, 82 empty bands) and 71 min (115 empty bands) on 16 vCPUs (AMD EPYC).", "Together these used 28 vCPU-hours."]}}